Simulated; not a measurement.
{"formula": "La2PdGa7", "space_group": "P-4m2", "property": "orbital make-up of the electronic states", "method": {"name": "r²SCAN, with Löwdin's projections of the states", "program": "our DFT code", "known_error": "In our tests on 61 crystals, our DFT code and VASP agreed within 0.05 eV on a centre and 1 point on a share nine times in ten, but another choice of orbitals often changes a share by 10 to 60% of itself, and typically moves a centre by 0.1 eV, or by 0.3 for an early metal's d and 0.7 for a metal's p."}, "notes": ["Our DFT code projects the states on free atoms' orbitals, made orthogonal by Löwdin's method, and our own script averages over energy, so counts and shares are approximate.", "A shell's centre is the mean energy of the middle 80% of its filled states, over all its element's atoms, and its marks are the means around their 10% and 90% points. Its count includes its share of the bonds, so a formally empty shell has one too.", "Energies are from the Fermi level, and states are counted down to −12 eV, or −17 for La 5d, Ga 4s and Ga 4p. A shell may have gaps between its marks, so its centre is a mean and needn't be a level. Weight in a distant band can pull a mark far out, and the centre too.", "Densities of states are of both spins, and are converged to about 5%, except beside narrow peaks and in dips. Those at the Fermi level are averaged over about 0.1 eV, so beside a steep edge they take in its tail.", "The rest of the states lies in shells that aren't named, such as most elements' outer s, or in no orbital, as between the atoms. Most metals' empty p shells aren't projected on, so their neighbours' counts and shares take in part of that weight.", "The d shell of La is wide enough to take in part of the neighbours' states, so its weight in the filled states and at the Fermi level can be too high.", "The f shell of La is empty in the free atom, so its count is mixed in from other states, and its weight in the filled states and at the Fermi level depends much on the projection."], "caution": "The crystal's structure or ground state is in some doubt; see the notes after the results.", "structure": {"cell": {"a": 4.358, "c": 10.5}, "sites": [["La", "2g", 0, 0.5, 0.2483], ["Pd", "1a", 0, 0, 0], ["Ga", "1b", 0.5, 0.5, 0], ["Ga", "1c", 0.5, 0.5, 0.5], ["Ga", "1d", 0, 0, 0.5], ["Ga", "2g", 0, 0.5, 0.6352], ["Ga", "2g", 0, 0.5, 0.8735]], "relaxed_in": "r²SCAN", "starting_structure": "a calculated one from the Alexandria database"}, "values": {"filled_shells": {"La 5d": {"electrons_per_atom": 2.1, "centre_eV": -2.55, "lower_mark_eV": -7.5, "upper_mark_eV": -0.4}, "La 4f": {"electrons_per_atom": 0.2, "centre_eV": -1.69, "lower_mark_eV": -5.0, "upper_mark_eV": -0.2}, "Pd 4d": {"electrons_per_atom": 9.3, "centre_eV": -3.22, "lower_mark_eV": -4.5, "upper_mark_eV": -1.7}, "Ga 4s": {"electrons_per_atom": 1.0, "centre_eV": -6.97, "lower_mark_eV": -9.9, "upper_mark_eV": -2.5}, "Ga 4p": {"electrons_per_atom": 2.1, "centre_eV": -3.51, "lower_mark_eV": -8.2, "upper_mark_eV": -0.8}}, "states_at_the_fermi_level_per_eV_per_atom": 0.36, "mean_states_per_eV_per_atom_in_ranges_from_the_fermi_level": {"−1.5 to 0 eV": 0.39, "−0.3 to 0 eV": 0.33, "0 to 0.3 eV": 0.31, "0 to 1.5 eV": 0.47}, "shares_at_the_fermi_level_percent": {"Ga 4p": 42, "La 5d": 31, "Ga 4s": 10, "Pd 4d": 7, "La 4f": 6, "the rest": 4}, "states_at_the_fermi_level_per_eV_per_atom_of_its_element": {"La 5d": 0.56, "La 4f": 0.12, "Pd 4d": 0.24, "Ga 4s": 0.05, "Ga 4p": 0.22}}, "ground_state": {"method": "r²SCAN", "program": "our DFT code", "energy_above_hull_meV_per_atom": 24, "magnetic_order": "none"}, "notes_on_the_results": {"notes": ["Within 1.5 eV of the Fermi level the density of states, per eV and atom and averaged over about 0.1 eV, is highest (0.91) at the upper end of that range. Within 1.5 eV of the Fermi level it is lowest (0.15) at +0.35 eV.", "The remaining notes are on the crystal's structure and ground state.", "The crystal lies 24 meV per atom above another structure of this formula, one built by analogy with a form of Ce₂PdGa₇, in space group P4mm."]}, "run_times": {"this_property": ["Our DFT code, r²SCAN single point with density of states (10 atoms, 256 k-points, 1,575-point k-mesh for the density of states): 31 s on 16 vCPUs (AMD EPYC)."]}}